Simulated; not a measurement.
{"formula": "Si2ON2", "space_group": "Cmc2_1", "property": "a dopant's or impurity's charge states, levels and formation energy", "of": {"defect": "interstitial Ru"}, "series": ["Guests between the atoms in Si2ON2 (Cmc2_1)", "Ru between the atoms in different crystals"], "results": {"r²SCAN": {"method": {"name": "r²SCAN supercell at one k-point, searched from several starting structures in PBEsol, with more supplied afterwards, corrected for its size, and set against HSE06's band edges, with the energies of the states that are stable or nearly so from a larger supercell of 160 atoms", "program": "VASP 6.6.1 for the supercells and the alignment of the band edges, and our DFT code for the host's permittivities, gap in HSE06 and competing phases, with our own scripts for the search, the relaxations and the size correction", "known_error": "As it's run here, against 10 measured levels of interstitials (all in Si or Ge), this method was 0.08 eV off on average, or 7% of the gap (18% at worst), where guessing mid-gap is 27% off. Any that it didn't find in the gap (2) count as at its edge. That passed our mark. As it's run here, against 33 measured levels of 4d and 5d metals on a site (21 in Si or Ge), this method was 0.18 eV off on average, or 14% of the gap (35% at worst), and mostly too high, where guessing mid-gap is 26% off. Any that it didn't find in the gap (5) count as at its edge. That passed our mark. The tests of the method as it's run here weren't blind: the calculation, and our rules for which values count, were refined after results on those cases had been seen, though nothing was fitted to them. Formation energies were checked only for 8 interstitial 3d metals in Si, and were 0.43 eV (16%) from measured ones on average, and mostly too low.", "formation_energies": "They are VASP's, all lowered by 0.11 eV, which is our DFT code's difference from it on single points at a charge of +1, each with its own elements. That is because VASP's PAW files here are lighter."}, "values": {"host_band_gap_in_HSE06_eV": 6.62, "stable_charges": [2, 1, 0, -1, -2, -3], "transition_levels": [{"charges": "+2/+1", "above_valence_band_eV": 1.59, "below_conduction_band_eV": 5.03}, {"charges": "+1/0", "above_valence_band_eV": 3.62, "below_conduction_band_eV": 2.99}, {"charges": "0/-1", "above_valence_band_eV": 4.02, "below_conduction_band_eV": 2.6}, {"charges": "-1/-2", "above_valence_band_eV": 4.28, "below_conduction_band_eV": 2.34}, {"charges": "-2/-3", "above_valence_band_eV": 6.57, "below_conduction_band_eV": 0.04}], "formation_energy_with_fermi_level_at_valence_band_top_eV": {"+3": 0.59, "+2": 0.34, "+1": 1.93, "0": 5.55, "-1": 9.57, "-2": 13.85, "-3": 20.42, "-4": 27.55}, "formation_energy_with_fermi_level_in_mid_gap_eV": 5.24, "growth_for_these_energies": {"favours_the_defect": "most", "chemical_potentials_from_elements_at_0_K_eV": {"Ru": 0.0}, "in_equilibrium_with": ["elemental Ru"]}, "unpaired_electrons": {"+2": 4, "+1": 3, "0": 0, "-1": 1, "-2": 0, "-3": 1}, "capture_of_a_carrier": {"charge_before": -1, "captures": "hole", "zero_phonon_line_eV": 4.02, "relaxation_energy_eV": 1.67, "mean_phonon_energy_meV": null, "huang_rhys_factor": null, "classical_barrier_to_nonradiative_capture_eV": null, "emission_peak_if_radiative_eV": 2.35, "emission_width_at_300_K_eV": null}}, "bader_charges": {"method": "Bader's partition of r²SCAN's density in our DFT code, on VASP's structures and spins, in units of e. They are usually much smaller than formal charges.", "by_the_cell's_charge": {"+2": {"guest": 1.19, "nearest_neighbours": [{"element": "O", "count": 3, "mean_charge": -1.64, "in_the_perfect_crystal": -1.7}, {"element": "N", "count": 2, "mean_charge": -2.32, "in_the_perfect_crystal": -2.41}]}, "+1": {"guest": 0.68, "nearest_neighbours": [{"element": "O", "count": 2, "mean_charge": -1.67, "in_the_perfect_crystal": -1.7}, {"element": "N", "count": 2, "mean_charge": -2.36, "in_the_perfect_crystal": -2.41}]}, "0": {"guest": -0.13, "nearest_neighbours": [{"element": "Si", "count": 2, "mean_charge": 3.09, "in_the_perfect_crystal": 3.26}, {"element": "O", "count": 2, "mean_charge": -1.62, "in_the_perfect_crystal": -1.7}, {"element": "N", "count": 2, "mean_charge": -2.25, "in_the_perfect_crystal": -2.41}]}, "−1": {"guest": -0.55, "nearest_neighbours": [{"element": "Si", "count": 2, "mean_charge": 3.02, "in_the_perfect_crystal": 3.26}, {"element": "N", "count": 2, "mean_charge": -2.28, "in_the_perfect_crystal": -2.41}]}, "−2": {"guest": -1.19, "nearest_neighbours": [{"element": "Si", "count": 4, "mean_charge": 3.05, "in_the_perfect_crystal": 3.26}, {"element": "N", "count": 2, "mean_charge": -2.23, "in_the_perfect_crystal": -2.41}]}, "−3": {"guest": -1.56, "nearest_neighbours": [{"element": "Si", "count": 4, "mean_charge": 2.96, "in_the_perfect_crystal": 3.26}, {"element": "N", "count": 2, "mean_charge": -2.2, "in_the_perfect_crystal": -2.41}]}}}, "second_code": {"method": "Our DFT code repeated the stable states in r²SCAN as single points on VASP's structures and spins, with its own PAW files and its own energies of the elements. It then searched each for a lower electronic state, with the spin free and the atoms held. The structures, the band edges, any change in a larger supercell and any hydrogen-like estimate are taken from the first calculation, so those aren't checked.", "levels_above_valence_band": {"(+2/+1)": {"VASP_eV": 1.59, "dft_eV": 1.58, "difference_as_percent_of_the_gap": -0.1}, "(+1/0)": {"VASP_eV": 3.62, "dft_eV": 3.65, "difference_as_percent_of_the_gap": 0.4}, "(0/−1)": {"VASP_eV": 4.02, "dft_eV": 4.01, "difference_as_percent_of_the_gap": -0.2}, "(−1/−2)": {"VASP_eV": 4.28, "dft_eV": 4.28, "difference_as_percent_of_the_gap": 0.1}, "(−2/−3)": {"VASP_eV": 6.57, "dft_eV": 6.56, "difference_as_percent_of_the_gap": -0.2}}, "formation_energy_from_the_elements_in_mid_gap": {"VASP_eV": 5.35, "dft_eV": 5.24, "difference_as_percent": -2.0}, "search_by_charge": {"+2": "It found no state more than 0.05 eV lower.", "+1": "It found no state more than 0.05 eV lower.", "0": "It found no state more than 0.05 eV lower.", "−1": "It found no state more than 0.05 eV lower.", "−2": "It found no state more than 0.05 eV lower.", "−3": "It found no state more than 0.05 eV lower."}}, "g0w0": {"method": "Our DFT code ran G₀W₀ from r²SCAN, without spin–orbit coupling, on the host's own cell, with a k-mesh of 3×3×3, and on the defect's closed shells, with the supercell's 80 sites and one k-point. A closed shell's quasiparticle gives the level with the atoms held, and our own code corrects that for the cell's size, taking its charge as a point. VASP's energy of the relaxation that follows is added where an electron leaves, and subtracted where one arrives. A level that takes several electrons at once is the mean of its steps. These levels weren't converged in the cell's size or checked against measurements, and a d or f level can depend strongly on the functional from which G₀W₀ starts.", "host's_gap_eV": 7.62, "levels": {"(0/−1)": {"r²SCAN's_level_as_percent_of_HSE06's_gap": 61, "G₀W₀'s_level_above_its_valence_band_eV": 4.53, "as_percent_of_its_gap": 59, "steps": [{"from_charge": 0, "to_charge": -1, "G₀W₀'s_level_with_the_atoms_held_eV": 6.26, "r²SCAN's_relaxation_energy_eV": 1.72, "change_in_a_larger_supercell_eV": -0.01}]}, "(−1/−2)": {"r²SCAN's_level_as_percent_of_HSE06's_gap": 65, "G₀W₀'s_level_above_its_valence_band_eV": 4.92, "as_percent_of_its_gap": 65, "steps": [{"from_charge": -2, "to_charge": -1, "G₀W₀'s_level_with_the_atoms_held_eV": 3.46, "r²SCAN's_relaxation_energy_eV": 1.39, "change_in_a_larger_supercell_eV": 0.07}]}, "(−2/−3)": {"r²SCAN's_level_as_percent_of_HSE06's_gap": 99, "G₀W₀'s_level_above_its_valence_band_eV": 7.21, "as_percent_of_its_gap": 95, "steps": [{"from_charge": -2, "to_charge": -3, "G₀W₀'s_level_with_the_atoms_held_eV": 8.1, "r²SCAN's_relaxation_energy_eV": 0.92, "change_in_a_larger_supercell_eV": 0.03}]}}}}, "HSE06": {"method": {"name": "HSE06 supercell at one k-point, with the atoms relaxed from where r²SCAN left them after a search in PBEsol, and also from where the other hybrid did, and from the structures that were supplied afterwards, and corrected for its size, with r²SCAN's changes of energy in a larger supercell of 160 atoms", "program": "Our DFT code, after the semilocal runs in VASP 6.6.1, with our own scripts for the search, the relaxations and the size correction", "known_error": "As it's run here, against 9 measured levels of interstitials (all in Si or Ge), this method was 0.13 eV off on average, or 12% of the gap (28% at worst), where guessing mid-gap is 26% off. Any that it didn't find in the gap (2) count as at its edge. That missed our pass mark, since it lacked over a fifth of the levels. It gave no value for 1 more. As it's run here, against 33 measured levels of 4d and 5d metals on a site (21 in Si or Ge), this method was 0.12 eV off on average, or 10% of the gap (32% at worst), and mostly too high, where guessing mid-gap is 26% off. Any that it didn't find in the gap (6) count as at its edge. That passed our mark. The tests of the method as it's run here weren't blind: the calculation, and our rules for which values count, were refined after results on those cases had been seen, though nothing was fitted to them."}, "values": {"host_band_gap_eV": 6.6, "stable_charges": [2, 1, 0, -1, -2, -3], "transition_levels": [{"charges": "+2/+1", "above_valence_band_eV": 1.44, "below_conduction_band_eV": 5.15}, {"charges": "+1/0", "above_valence_band_eV": 3.68, "below_conduction_band_eV": 2.92}, {"charges": "0/-1", "above_valence_band_eV": 4.08, "below_conduction_band_eV": 2.52}, {"charges": "-1/-2", "above_valence_band_eV": 4.32, "below_conduction_band_eV": 2.28}, {"charges": "-2/-3", "above_valence_band_eV": 6.49, "below_conduction_band_eV": 0.11}], "capture_of_a_carrier": {"charge_before": -1, "captures": "hole", "zero_phonon_line_eV": 4.08, "relaxation_energy_eV": 1.77, "mean_phonon_energy_meV": null, "huang_rhys_factor": null, "classical_barrier_to_nonradiative_capture_eV": null, "emission_peak_if_radiative_eV": 2.31, "emission_width_at_300_K_eV": null}}}, "DD-RSH-CAM": {"method": {"name": "DD-RSH-CAM supercell at one k-point, with the atoms relaxed from where r²SCAN left them after a search in PBEsol, and also from where the other hybrid did, and from the structures that were supplied afterwards, and corrected for its size, with r²SCAN's changes of energy in a larger supercell of 160 atoms", "program": "Our DFT code, after the semilocal runs in VASP 6.6.1, with our own scripts for the search, the relaxations and the size correction", "known_error": "As it's run here, against 9 measured levels of interstitials (all in Si or Ge), this method was 0.23 eV off on average, or 20% of the gap (54% at worst), and mostly too high, where guessing mid-gap is 26% off. Any that it didn't find in the gap (2) count as at its edge. That missed our pass mark, since it lacked over a fifth of the levels. It gave no value for 1 more. As it's run here, against 31 measured levels of 4d and 5d metals on a site (21 in Si or Ge), this method was 0.17 eV off on average, or 13% of the gap (32% at worst), and mostly too high, where guessing mid-gap is 25% off. Any that it didn't find in the gap (6) count as at its edge. That passed our mark. It gave no value for 2 more. The tests of the method as it's run here weren't blind: the calculation, and our rules for which values count, were refined after results on those cases had been seen, though nothing was fitted to them."}, "values": {"host_band_gap_eV": 8.13, "stable_charges": [2, 1, -1, -2, -3], "transition_levels": [{"charges": "+2/+1", "above_valence_band_eV": 2.46, "below_conduction_band_eV": 5.67}, {"charges": "+1/-1", "above_valence_band_eV": 5.45, "below_conduction_band_eV": 2.68}, {"charges": "-1/-2", "above_valence_band_eV": 5.79, "below_conduction_band_eV": 2.34}, {"charges": "-2/-3", "above_valence_band_eV": 7.6, "below_conduction_band_eV": 0.53}]}}}, "agreement": "The functionals r²SCAN, HSE06 and DD-RSH-CAM agree that this defect can turn positive (a donor level) or negative (an acceptor level), but not on its charges: in r²SCAN and HSE06 it is stable at a charge of +2, +1, 0, −1, −2 and −3; in DD-RSH-CAM at +2, +1, −1, −2 and −3. A level counts here however deep it is, and needn't dope the crystal. Of the levels that can be compared, (+2/+1) differs most: r²SCAN, HSE06 and DD-RSH-CAM put it 24%, 22% and 30% of the way up their gaps, and differ by 8% of the gap. These results aren't independent: they share the structures that were supplied, the hybrids otherwise start from r²SCAN's structures and spins, or from each other's, and try no other charge, and r²SCAN takes HSE06's band edges.", "formation_energy_from_the_elements_in_mid_gap": {"about": "The guest comes from its element at 0 K, and any atom that it replaces returns to its own, so no compound limits their chemical potentials. The Fermi level is in the middle of HSE06's gap, and each method has its own lowest charge there. The elements have r²SCAN's structures and magnetic orders in each method, but for weak moments and moves worth under 0.05 eV, and any change that r²SCAN found in a larger supercell is added in each. Unless it's noted otherwise, the r²SCAN and rev-vdW-DF2 values are VASP's, shifted by our DFT code's difference from it on single points in r²SCAN. The HSE06 value comes from the same code and supercells as its levels, with no dispersion forces. The rev-vdW-DF2 value comes from single points in VASP on r²SCAN's structures and spins, at each charge within 0.5 eV of the lowest in r²SCAN. HSE06's and rev-vdW-DF2's formation energies haven't been checked against measurements. The charge in mid-gap is +1 in r²SCAN, +1 in HSE06, 0 in rev-vdW-DF2. HSE06's value rests on elemental Ru, and a hybrid is poorly suited to a metal with partly filled d bands.", "r²SCAN": {"program": "VASP, shifted towards our DFT code", "charge": 1, "energy_eV": 5.24}, "HSE06": {"program": "our DFT code", "charge": 1, "energy_eV": 4.72, "by_charge_with_fermi_level_at_valence_band_top_eV": {"+2": -0.02, "+1": 1.43, "0": 5.11, "−1": 9.19, "−2": 13.5, "−3": 19.99}}, "rev-vdW-DF2": {"program": "VASP, shifted towards our DFT code", "charge": 0, "energy_eV": 5.29}, "agreement": {"on_the_sign": "they agree", "spread_eV": 0.57, "spread_as_percent_of_the_mean_size": 11}}, "explaining_quantities": {"about": "These are for the first supercell, and the charges that came out stable, except those whose energy is only an estimate. Each functional relaxes from the last one's structure, and stops once it's predicted to gain under 8 meV more (16 in r²SCAN, after its first step), so distances may be a few hundredths of an Å off its own minimum, or still the last one's. One k-point can split bonds that should be equal, by as much as 6% for a soft centre in a narrow gap, and so a splitting of that size doesn't show a real distortion. A guest's move off its site may be false too. Orbitals are Kohn–Sham ones at the supercell's one k-point, which misses the band edges, and count from that functional's own valence-band top with no correction for the cell's charge, so they aren't transition levels. The nearest atoms needn't all be bonded.", "host_band_edges_on_r²SCAN's_structure_with_the_mean_potentials_aligned": {"r²SCAN": {"valence_band_top_eV": 0.0, "conduction_band_bottom_eV": 5.63}, "HSE06": {"valence_band_top_eV": -0.72, "conduction_band_bottom_eV": 5.9}}, "host_static_permittivity_in_r²SCAN_principal_values": [5.4, 6.1, 6.5], "r²SCAN": {"moments_and_shares": "within VASP's atomic spheres", "by_charge": {"+2": {"no_atom_moved_in_this_functional": true, "nearest_atoms_Å": {"O": [2.17, 2.38, 2.56], "N": [2.38, 2.38]}, "largest_move_of_a_host_atom_Å": 0.18, "the_cell's_moment_μB": 4, "moment_on_the_guest_μB": 3.3, "highest_filled_orbital": {"eV": 0.38, "percent_on_the_guest": 89}, "lowest_empty_orbital": {"eV": 1.69, "percent_on_the_guest": 92}}, "+1": {"no_atom_moved_in_this_functional": true, "nearest_atoms_Å": {"O": [2.28, 2.43], "N": [2.4, 2.4]}, "largest_move_of_a_host_atom_Å": 0.12, "the_cell's_moment_μB": 3, "moment_on_the_guest_μB": 2.61, "highest_filled_orbital": {"eV": 1.88, "percent_on_the_guest": 94}, "lowest_empty_orbital": {"eV": 3.58, "percent_on_the_guest": 90}}, "0": {"nearest_atoms_Å": {"O": [2.13, 2.27], "N": [2.15, 2.15], "Si": [2.36, 2.36]}, "largest_move_of_a_host_atom_Å": 0.91, "the_cell's_moment_μB": 0, "highest_filled_orbital": {"eV": 1.58, "percent_on_the_guest": 85}, "lowest_empty_orbital": {"eV": 4.08, "percent_on_the_guest": 78}}, "-1": {"nearest_atoms_Å": {"N": [2.16, 2.17], "Si": [2.33, 2.33]}, "largest_move_of_a_host_atom_Å": 0.98, "the_cell's_moment_μB": 1, "moment_on_the_guest_μB": 0.93, "highest_filled_orbital": {"eV": 2.4, "percent_on_the_guest": 88}, "lowest_empty_orbital": {"eV": 3.9, "percent_on_the_guest": 87}}, "-2": {"nearest_atoms_Å": {"N": [2.15, 2.15], "Si": [2.35, 2.35, 2.38, 2.37]}, "largest_move_of_a_host_atom_Å": 0.86, "the_cell's_moment_μB": 0, "highest_filled_orbital": {"eV": 1.92, "percent_on_the_guest": 81}, "lowest_empty_orbital": {"eV": 4.96, "percent_on_the_guest": 52}}, "-3": {"nearest_atoms_Å": {"N": [2.16, 2.16], "Si": [2.28, 2.28, 2.34, 2.34]}, "largest_move_of_a_host_atom_Å": 1.0, "the_cell's_moment_μB": 1, "moment_on_the_guest_μB": 0.28, "highest_filled_orbital": {"eV": 4.09, "percent_on_the_guest": 51}, "lowest_empty_orbital": {"eV": 5.08, "percent_on_the_guest": 53}}}}, "HSE06": {"moments_and_shares": "Hirshfeld's and Voronoi's, in our DFT code", "by_charge": {"+2": {"nearest_atoms_Å": {"O": [2.18, 2.36, 2.58], "N": [2.37, 2.37]}, "largest_move_of_a_host_atom_Å": 0.17, "the_cell's_moment_μB": 4, "moment_on_the_guest_μB": 3.29, "highest_filled_orbital": {"eV": -0.04, "percent_on_the_guest": 69}, "lowest_empty_orbital": {"eV": 3.03, "percent_on_the_guest": 81}}, "+1": {"nearest_atoms_Å": {"O": [2.27, 2.43], "N": [2.39, 2.4]}, "largest_move_of_a_host_atom_Å": 0.11, "the_cell's_moment_μB": 3, "moment_on_the_guest_μB": 2.55, "highest_filled_orbital": {"eV": 1.65, "percent_on_the_guest": 84}, "lowest_empty_orbital": {"eV": 4.98, "percent_on_the_guest": 73}}, "0": {"nearest_atoms_Å": {"O": [2.11, 2.26], "N": [2.13, 2.13], "Si": [2.35, 2.35]}, "largest_move_of_a_host_atom_Å": 0.89, "the_cell's_moment_μB": 0, "highest_filled_orbital": {"eV": 1.44, "percent_on_the_guest": 69}, "lowest_empty_orbital": {"eV": 5.54, "percent_on_the_guest": 58}}, "-1": {"nearest_atoms_Å": {"N": [2.15, 2.15], "Si": [2.31, 2.31]}, "largest_move_of_a_host_atom_Å": 0.99, "the_cell's_moment_μB": 1, "moment_on_the_guest_μB": 0.89, "highest_filled_orbital": {"eV": 2.45, "percent_on_the_guest": 74}, "lowest_empty_orbital": {"eV": 5.3, "percent_on_the_guest": 67}}, "-2": {"nearest_atoms_Å": {"N": [2.13, 2.13], "Si": [2.35, 2.35, 2.35, 2.35]}, "largest_move_of_a_host_atom_Å": 0.85, "the_cell's_moment_μB": 0, "highest_filled_orbital": {"eV": 1.88, "percent_on_the_guest": 67}, "lowest_empty_orbital": {"eV": 5.91, "percent_on_the_guest": 29}}, "-3": {"nearest_atoms_Å": {"N": [2.14, 2.14], "Si": [2.28, 2.28, 2.32, 2.32]}, "largest_move_of_a_host_atom_Å": 0.99, "the_cell's_moment_μB": 1, "moment_on_the_guest_μB": 0.34, "highest_filled_orbital": {"eV": 4.43, "percent_on_the_guest": 29}, "lowest_empty_orbital": {"eV": 5.97, "percent_on_the_guest": 31}}}}, "DD-RSH-CAM": {"moments_and_shares": "Hirshfeld's and Voronoi's, in our DFT code", "by_charge": {"+2": {"nearest_atoms_Å": {"O": [2.2, 2.33, 2.66], "N": [2.4, 2.4, 2.73, 2.73]}, "largest_move_of_a_host_atom_Å": 0.19, "the_cell's_moment_μB": 4, "moment_on_the_guest_μB": 3.41, "highest_filled_orbital": {"eV": -0.28, "percent_on_the_guest": 0}, "lowest_empty_orbital": {"eV": 5.17, "percent_on_the_guest": 79}}, "+1": {"nearest_atoms_Å": {"O": [2.28, 2.48], "N": [2.43, 2.43]}, "largest_move_of_a_host_atom_Å": 0.12, "the_cell's_moment_μB": 3, "moment_on_the_guest_μB": 2.63, "highest_filled_orbital": {"eV": 1.49, "percent_on_the_guest": 85}, "lowest_empty_orbital": {"eV": 7.48, "percent_on_the_guest": 67}}, "-1": {"nearest_atoms_Å": {"N": [2.19, 2.19], "Si": [2.32, 2.32]}, "largest_move_of_a_host_atom_Å": 1.03, "the_cell's_moment_μB": 1, "moment_on_the_guest_μB": 1.01, "highest_filled_orbital": {"eV": 2.55, "percent_on_the_guest": 78}, "lowest_empty_orbital": {"eV": 7.51, "percent_on_the_guest": 38}}, "-2": {"nearest_atoms_Å": {"N": [2.13, 2.13], "Si": [2.33, 2.34, 2.34, 2.34]}, "largest_move_of_a_host_atom_Å": 0.88, "the_cell's_moment_μB": 0, "highest_filled_orbital": {"eV": 1.95, "percent_on_the_guest": 40}, "lowest_empty_orbital": {"eV": 7.57, "percent_on_the_guest": 28}}, "-3": {"nearest_atoms_Å": {"N": [2.15, 2.15], "Si": [2.27, 2.27, 2.3, 2.3]}, "largest_move_of_a_host_atom_Å": 1.0, "the_cell's_moment_μB": 1, "moment_on_the_guest_μB": 0.34, "highest_filled_orbital": {"eV": 4.79, "percent_on_the_guest": 28}, "lowest_empty_orbital": {"eV": 7.66, "percent_on_the_guest": 30}}}}}, "structure": {"host": {"relaxed_in": "r²SCAN", "relaxed_by": "our DFT code", "cell": {"a": 8.885, "b": 5.501, "c": 4.856}, "sites": [["Si", "8b", 0.1768, 0.1507, 0], ["O", "4a", 0, 0.2111, 0.0515], ["N", "8b", 0.2182, 0.1241, 0.6551]], "starting_structure": "a measured one from the Crystallography Open Database"}, "defect_in_r²SCAN": {"supercell_vectors_Å": [[8.885, -5.501, 0.0], [-8.885, -5.501, 0.0], [0.0, -5.501, -9.712]], "the_16_nearest_atoms_from_the_guest_by_charge_Å": {"+2": [["O", 0.0, -2.16, -0.18], ["O", 0.0, 0.94, 2.18], ["N", -1.89, 1.4, 0.34], ["N", 1.9, 1.4, 0.34], ["O", 0.0, 0.91, -2.4], ["N", -2.44, -1.29, 0.37], ["N", 2.45, -1.29, 0.37], ["Si", -1.62, 1.31, 2.08], ["Si", 1.62, 1.31, 2.08], ["Si", -2.93, 0.19, -0.41], ["Si", 2.93, 0.19, -0.41], ["Si", -1.62, -2.6, -0.41], ["Si", 1.62, -2.6, -0.41], ["O", 0.0, 3.25, -0.12], ["N", -2.52, 0.05, -2.07], ["N", 2.52, 0.04, -2.07]], "+1": [["O", 0.0, -0.69, -2.18], ["N", 1.92, -1.14, 0.89], ["N", -1.92, -1.14, 0.89], ["O", 0.0, 2.4, 0.37], ["O", 0.0, -0.67, 2.81], ["Si", 2.91, 0.09, 0.13], ["Si", -2.91, 0.09, 0.13], ["N", 2.48, 0.23, -1.53], ["N", -2.48, 0.23, -1.53], ["O", 0.0, -2.98, 0.37], ["Si", -1.61, -1.03, -2.33], ["Si", 1.61, -1.03, -2.33], ["Si", 1.58, -2.68, 0.12], ["Si", -1.58, -2.68, 0.12], ["N", -2.54, 1.6, 0.88], ["N", 2.54, 1.6, 0.88]], "0": [["O", 0.0, 0.16, 2.12], ["N", 2.07, -0.29, 0.48], ["N", -2.07, -0.29, 0.48], ["O", 0.0, 0.19, -2.26], ["Si", 1.34, -1.91, -0.33], ["Si", -1.34, -1.91, -0.33], ["Si", 1.67, -0.15, 2.15], ["Si", -1.67, -0.16, 2.15], ["O", 0.0, -2.93, -0.44], ["Si", 1.6, -0.15, -2.66], ["Si", -1.6, -0.15, -2.66], ["Si", 2.95, 0.97, -0.28], ["Si", -2.95, 0.97, -0.28], ["N", 1.94, -1.66, -1.96], ["N", -1.94, -1.66, -1.96], ["O", 0.0, 3.31, -0.02]], "-1": [["N", -1.97, -0.89, 0.04], ["N", 1.97, -0.89, 0.04], ["Si", 1.29, -0.64, 1.82], ["Si", -1.3, -0.64, 1.82], ["O", 0.0, 2.8, -0.49], ["Si", -1.52, -2.39, -0.71], ["Si", 1.52, -2.39, -0.71], ["O", 0.0, -0.32, -2.93], ["O", 0.0, -0.52, 2.93], ["Si", 2.89, 0.36, -0.71], ["Si", -2.9, 0.36, -0.71], ["O", 0.0, -3.01, -0.54], ["N", 2.5, 1.88, 0.04], ["N", -2.5, 1.88, 0.04], ["N", 2.52, 0.53, -2.39], ["N", -2.52, 0.53, -2.39]], "-2": [["N", -2.11, -0.36, 0.23], ["N", 2.11, -0.36, 0.24], ["Si", 1.34, -0.19, 1.92], ["Si", -1.34, -0.19, 1.92], ["Si", -1.34, -1.89, -0.54], ["Si", 1.34, -1.89, -0.54], ["O", 0.0, 0.23, -2.76], ["O", 0.0, 0.09, 2.96], ["O", 0.0, -2.92, -0.71], ["Si", 2.93, 0.91, -0.54], ["Si", -2.93, 0.9, -0.54], ["O", 0.0, 3.29, -0.33], ["Si", 1.58, -0.17, -2.96], ["Si", -1.59, -0.17, -2.96], ["N", 1.91, -1.68, -2.22], ["N", -1.91, -1.68, -2.22]], "-3": [["N", 2.13, -0.34, 0.15], ["N", -2.13, -0.35, 0.15], ["Si", -1.3, -0.12, 1.87], ["Si", 1.3, -0.12, 1.87], ["Si", 1.28, -1.85, -0.65], ["Si", -1.28, -1.85, -0.65], ["O", 0.0, 0.31, -3.0], ["O", 0.0, 0.01, 3.03], ["O", 0.0, -2.97, -0.84], ["Si", -2.91, 0.93, -0.62], ["Si", 2.91, 0.93, -0.62], ["O", 0.0, 3.37, -0.44], ["N", 1.9, -1.64, -2.33], ["N", -1.89, -1.64, -2.33], ["Si", 1.58, -0.13, -3.06], ["Si", -1.58, -0.13, -3.06]]}}}, "notes": {"on all the methods": ["Charges from +4 to −4 were calculated, in a supercell of 80 atoms whose images lie 10.4 Å apart. There, at one mean-value k-point, away from Γ, VASP relaxed 151 defect structures with PBEsol, and then, with r²SCAN, the best at each charge that the defect held. A relaxation stops, often at its first step in the second functional, once it is predicted to gain under 4 meV more in the first or 8 meV in the second (16 after its first step), and that gain is counted. One that runs out of steps may have up to 50 meV left. The size correction (after Kumagai and Oba) uses a static permittivity of 5.4 to 6.5 by axis. Of the structures in PBEsol, 84 began from random places, at charges of +3, +2, +1, 0, −1, −2 and −3. Where PBEsol left other forms near the best there, the lowest few were relaxed in r²SCAN too. Last, 18 in PBEsol began from the best structure of a nearby charge. That stage found no clearly lower state that is counted. After all that, two more structures were supplied, since other runs of ours suggested a lower state or a further stable charge. At +1 there was one that we had reached by relaxations, at this charge or others, from a structure that a separate search of ours by DFT had found for the same defect in another supercell. At +2 there was one that we had reached by relaxations, at this charge or others, in a further search of spins on some of the structures that this study had found in PBEsol. Each was relaxed in r²SCAN in the first supercell and, if it was sound there, in the larger one, which decides. That lowered r²SCAN's own state by 0.16 eV at +2 and 0.19 eV at +1. Each form that we had reached so was also tried in PBEsol at any nearby charge where it seemed promising, and only the best were supplied.", "But for what was supplied, only its likeliest places and some random ones were calculated, so a lower one may have been missed.", "A guest that takes a host atom's site, and leaves that atom between the others, can count as this defect too, but the search often misses such forms. The values aren't compared with those of the two as separate defects, which may cost less.", "Only the nearest neighbours are listed, so longer bonds may be left out.", "Every value leaves out spin–orbit coupling, which in r²SCAN hardly changes the host's gap.", "The host was relaxed with its symmetry kept. On a coarser k-mesh that both codes took, VASP's gap with the supercell's PAW files differs from our DFT code's in HSE06 by +0.005 eV (+0.1%), and in DD-RSH-CAM by +0.015 eV (+0.2%).", "DD-RSH-CAM's share of exact exchange comes from the electronic permittivity in r²SCAN, and wasn't made self-consistent. Fitted to the screening in the random-phase approximation on r²SCAN's bands, its inverse range is 1.41 Å⁻¹.", "The search can still miss a lower structure. In 91 settled defects of a random sample, twelve further random starting structures at each charge that they held lowered the least energy at some Fermi level by over 0.1 eV in 11, in r²SCAN's first supercell. The median of those falls was 0.4 eV (17% of the gap), and the largest 1.9 eV. Counting unstable charges too, 27 of 424 states fell by over 0.1 eV. This record's values include no such further random structures.", "To scale any error here, 0.1 eV is 1.5% of this crystal's gap in HSE06. The tests and other runs of ours that the methods' notes cite mostly used earlier builds of the programs."], "on r²SCAN": ["Aligned by the mean electrostatic potential, HSE06's valence-band top lies 0.72 eV below r²SCAN's, and its conduction-band bottom 0.27 eV above r²SCAN's, whose gap is 5.63 eV with the supercell's settings. Unless it is said below, a deep level stays put while those edges move, so its depth changes by that edge's shift.", "With r²SCAN, VASP also relaxed the states that are stable or nearly so in a larger supercell, of 160 atoms whose images lie 13.2 Å apart, and corrected them likewise. That changed their energies by −0.03 eV at +3, +0.01 eV at +2, −0.01 eV at +1, +0.03 eV at 0, +0.02 eV at −1, +0.09 eV at −2 and +0.12 eV at −3. The results include those changes, while the structures and the relaxation that follows a capture are the first cell's. Any other charge takes the change of the nearest one that was repeated. Counting from the valence-band top, the first cell alone gave (+2/+1) at 1.61 eV; (+1/0) at 3.58 eV; (0/−1) at 4.03 eV; (−1/−2) at 4.21 eV; (−2/−3) at 6.55 eV.", "At a charge of +2, with four unpaired electrons and 87% of the atoms' spin on one Ru, it has 3 O at 2.17 to 2.56 Å and 2 N at 2.38 Å. At a charge of +1, with three unpaired electrons and 91% of the atoms' spin on one Ru, it has 2 O at 2.28 to 2.43 Å and 2 N at 2.40 Å. At a charge of 0, it has 2 O at 2.13 to 2.27 Å, 2 N at 2.15 Å and 2 Si at 2.36 Å, and one O atom has moved 0.9 Å away from it. At a charge of −1, with one unpaired electron and 89% of the atoms' spin on one Ru, it has 2 N at 2.16 Å and 2 Si at 2.33 Å, and one O atom has moved 1.0 Å away from it. At a charge of −2, it has 2 N at 2.15 Å and 4 Si at 2.35 to 2.38 Å, and 2 O atoms have moved 0.8 to 0.9 Å away from it.", "At a charge of −4 it or the atoms near it can rearrange, but the best such structure that was found misses being stable by 0.51 eV where it comes nearest: it has 2 N at 2.18 Å and 4 Si at 2.32 to 2.42 Å, and 3 O atoms have moved 0.9 Å away from it.", "At a charge of −1 the defect can capture a hole from the valence-band top, which frees 4.02 eV. The atoms then move, by 9.7 amu^½ Å in mass-weighted distance, and give 1.67 eV to phonons, so the emission peaks at 2.35 eV. Of that relaxation, 0.28 eV is the correction for the cell's size, mostly for the ions' polarisation beyond it. The motion and its forces are only those within the cell. Any error in HSE06's gap passes into these energies. So this capture's relaxation probably includes a step from one well to another, which one pair of parabolas doesn't describe, and no phonon energy, Huang–Rhys factor, barrier or width is given. This isn't the light of a transition within Ru's own d or f shells, which wasn't calculated. The hole is taken from its band's edge, though by this method it first traps itself in this crystal, by 0.26 eV, which would lower the zero-phonon line by as much. In our tests of an earlier version of this method in GaN, emission peaks were 0.15 to 0.9 eV too low, or 4 to 26% of its gap.", "Where Ru has a partly filled d or f shell, its levels are less sure, since r²SCAN misplaces such a shell. That near the conduction-band bottom, and at so high a charge, (−2/−3) may not lie in the gap at all, given the error of the correction for the cell's size.", "With the Fermi level at the valence-band top, the formation energy is 2.05 eV at a charge of +4. By these runs that charge is never stable, and in a larger cell the defect may not keep it.", "The size correction reaches 3.6 eV in the first supercell, so the energy at a charge of +3, +2, −3 and −4 is less sure. The level (−2/−3) lies inside r²SCAN's own conduction band, and would leave the gap if it moved with that edge to HSE06's. By this method, the last electron at a charge of −3 is bound hardly more deeply, if at all, than one that traps itself in the perfect crystal, which gains perhaps 0.17 eV with its self-interaction avoided. So it may belong or pass to the host, and that charge may not be stable. Its structure at a charge of −3 isn't described here, and may differ by bonds that are broken or made. HSE06 often makes so wide a gap too narrow, by a few tenths of an eV or, in the widest, by over 2 eV, so levels may lie further from one edge or both than is given, and one just inside the true gap may be missed. The edges' error also passes into the formation energies of charged states, and of those with a shallow or localised carrier.", "The chemical potentials rest on energies at 0 K in r²SCAN, by our DFT code, of the elements, the host and any competing phases, each relaxed within its symmetry and searched for lower magnetic states in small cells. Those phases were picked from lists of known and predicted crystals by earlier calculations and learned potentials' estimates, so one may have been missed. Unmeasured cells that seem to be only the host with a little of the guest weren't counted."], "on HSE06": ["Our DFT code then relaxed the perfect cell and 14 of the defect's structures in HSE06, on the same lattice. The perfect cell's atoms hardly moved. The valence-band top and the gap of 6.60 eV are HSE06's by our DFT code for the crystal's own cell, whose atoms were relaxed likewise, but on a k-mesh and with its symmetry kept. That narrowed the gap by 0.02 eV.", "At each structure's end our DFT code searched for a lower electronic state, with the net spin free. The atoms were held in that search, so it can miss a state that is lower only once they have moved. For the states that count it found none more than 0.03 eV lower.", "At a charge of −4 the defect was also relaxed from the structure and spin that it has in DD-RSH-CAM, which gave no clearly lower state that it holds tightly. Last, this hybrid relaxed the defect straight from each supplied structure. At +2 and +1 that gave the state that counts, whose gain on relaxing is from there.", "With r²SCAN, VASP also relaxed the states that are stable or nearly so in a larger supercell, of 160 atoms whose images lie 13.2 Å apart, and corrected them likewise. That changed their energies by −0.03 eV at +3, +0.01 eV at +2, −0.01 eV at +1, +0.03 eV at 0, +0.02 eV at −1, +0.09 eV at −2 and +0.12 eV at −3. HSE06 wasn't run in that cell, and its energies at those charges are given the same changes. Any other charge takes the change of the nearest one that was repeated.", "As the Fermi level rises through the gap, the defect's charge goes from +2 to +1, then 0, then −1, then −2, then −3. (+2/+1) lies 1.44 eV above the valence-band top and 5.15 eV below the conduction-band bottom. (+1/0) lies 3.68 eV above the valence-band top and 2.92 eV below the conduction-band bottom. (0/−1) lies 4.08 eV above the valence-band top and 2.52 eV below the conduction-band bottom. (−1/−2) lies 4.32 eV above the valence-band top and 2.28 eV below the conduction-band bottom. (−2/−3) lies 6.49 eV above the valence-band top and 0.11 eV below the conduction-band bottom.", "Counting from the valence-band top, the study from r²SCAN's energies, in HSE06's gap of 6.62 eV on r²SCAN's structure, has (+2/+1) at 1.59 eV; (+1/0) at 3.62 eV; (0/−1) at 4.02 eV; (−1/−2) at 4.28 eV; (−2/−3) at 6.57 eV.", "At a charge of +2, with four unpaired electrons and 82% of the atoms' spin on one Ru, it has 3 O at 2.18 to 2.58 Å and 2 N at 2.37 Å. At a charge of +1, with three unpaired electrons and 85% of the atoms' spin on one Ru, it has 2 O at 2.27 to 2.43 Å and 2 N at 2.39 Å. At a charge of 0, it has 2 O at 2.11 to 2.26 Å, 2 N at 2.13 Å and 2 Si at 2.35 Å, and one O atom has moved 0.9 Å away from it. At a charge of −1, with one unpaired electron and 82% of the atoms' spin on one Ru, it has 2 N at 2.15 Å and 2 Si at 2.31 Å, and one O atom has moved 1.0 Å away from it. At a charge of −2, it has 2 N at 2.13 Å and 4 Si at 2.35 Å, and 2 O atoms have moved 0.8 to 0.9 Å away from it.", "At a charge of −4 it can rearrange, but the best such structure that was found misses being stable by 0.42 eV where it comes nearest: it has 2 N at 2.16 Å and 4 Si at 2.29 to 2.40 Å, and 3 O atoms have moved 0.8 to 0.9 Å away from it.", "The defect's own relaxation in HSE06 gained 0.08 eV at +4, 0.04 eV at +3, 0.01 eV at +2, 0.01 eV at +1, 0.02 eV at 0, 0.03 eV at −1, 0.02 eV at −2, 0.02 eV at −3 and 0.04 eV at −4.", "At a charge of −1 the defect can capture a hole from the valence-band top, which frees 4.08 eV. The atoms then move, by 10.1 amu^½ Å in mass-weighted distance, and give 1.77 eV to phonons, so the emission peaks at 2.31 eV. Of that relaxation, 0.28 eV is the correction for the cell's size, mostly for the ions' polarisation beyond it. The motion and its forces are only those within the cell. Any error in HSE06's gap passes into these energies. So this capture's relaxation probably includes a step from one well to another, which one pair of parabolas doesn't describe, and no phonon energy, Huang–Rhys factor, barrier or width is given. This isn't the light of a transition within Ru's own d or f shells, which wasn't calculated. This hybrid's light, as it's calculated here, wasn't checked against measurement.", "Where Ru has a partly filled d or f shell, its levels are less sure, since its starting structures and spins come mostly from semilocal functionals, and a hybrid too can misplace such a shell. That near the conduction-band bottom, and at so high a charge, (−2/−3) may not lie in the gap at all, given the error of the correction for the cell's size.", "In the study in r²SCAN, the last electron at a charge of −3 is bound hardly more deeply, if at all, than one that traps itself in the perfect crystal, which gains perhaps 0.17 eV with its self-interaction avoided. So it may belong or pass to the host, and that charge may not be stable. HSE06 often makes so wide a gap too narrow, by a few tenths of an eV or, in the widest, by over 2 eV, so levels may lie further from one edge or both than is given, and one just inside the true gap may be missed."], "on DD-RSH-CAM": ["Our DFT code then relaxed the perfect cell and 14 of the defect's structures in DD-RSH-CAM, on the same lattice. The perfect cell's atoms moved by up to 0.09 Å, which gained 0.27 eV, and the defect's structures were given the same moves beforehand. The valence-band top and the gap of 8.13 eV are DD-RSH-CAM's by our DFT code for the crystal's own cell, whose atoms were relaxed likewise, but on a k-mesh and with its symmetry kept. That narrowed the gap by 0.09 eV. DD-RSH-CAM's share of exact exchange falls from 100% at short range to 31% at long range, which is the inverse of the crystal's electronic permittivity, and is half way between at 0.3 Å.", "At each structure's end our DFT code searched for a lower electronic state, with the net spin free. The atoms were held in that search, so it can miss a state that is lower only once they have moved. For the states that count it found none more than 0.03 eV lower.", "At a charge of −4 the defect was also relaxed from the structure and spin that it has in HSE06, which gave no clearly lower state that it holds tightly. Last, this hybrid relaxed the defect straight from each supplied structure. At +2 and +1 that gave the state that counts, whose gain on relaxing is from there.", "With r²SCAN, VASP also relaxed the states that are stable or nearly so in a larger supercell, of 160 atoms whose images lie 13.2 Å apart, and corrected them likewise. That changed their energies by −0.03 eV at +3, +0.01 eV at +2, −0.01 eV at +1, +0.03 eV at 0, +0.02 eV at −1, +0.09 eV at −2 and +0.12 eV at −3. DD-RSH-CAM wasn't run in that cell, and its energies at those charges are given the same changes. Any other charge takes the change of the nearest one that was repeated.", "As the Fermi level rises through the gap, the defect's charge goes from +2 to +1, then −1, then −2, then −3. (+2/+1) lies 2.46 eV above the valence-band top and 5.67 eV below the conduction-band bottom. (+1/−1) lies 5.45 eV above the valence-band top and 2.68 eV below the conduction-band bottom. It takes more than one electron at once (negative U), and there the charge 0 lies 0.24 eV higher. (−1/−2) lies 5.79 eV above the valence-band top and 2.34 eV below the conduction-band bottom. (−2/−3) lies 7.60 eV above the valence-band top and 0.53 eV below the conduction-band bottom.", "Counting from the valence-band top, the study from r²SCAN's energies, in HSE06's gap of 6.6 eV, has (+2/+1) at 1.59 eV; (+1/0) at 3.62 eV; (0/−1) at 4.02 eV; (−1/−2) at 4.28 eV; (−2/−3) at 6.57 eV. That puts (+2/+1) 5.03 eV, (+1/0) 2.99 eV, (0/−1) 2.60 eV, (−1/−2) 2.34 eV and (−2/−3) 0.04 eV below HSE06's conduction-band bottom.", "At a charge of +2, with four unpaired electrons and 85% of the atoms' spin on one Ru, it has 3 O at 2.20 to 2.66 Å and 4 N at 2.40 to 2.73 Å. At a charge of +1, with three unpaired electrons and 88% of the atoms' spin on one Ru, it has 2 O at 2.28 to 2.48 Å and 2 N at 2.43 Å. At a charge of −1, with one unpaired electron and 82% of the atoms' spin on one Ru, it has 2 N at 2.19 Å and 2 Si at 2.32 Å, and one O atom has moved 1.0 Å away from it. At a charge of −2, it has 2 N at 2.13 Å and 4 Si at 2.34 Å, and 2 O atoms have moved 0.8 to 0.9 Å away from it. At a charge of −3, with one unpaired electron and 34% of the atoms' spin on one Ru, it has 2 N at 2.15 Å and 4 Si at 2.27 to 2.30 Å, and 2 O atoms have moved 1.0 Å away from it.", "At a charge of 0 it can rearrange, but the best such structure that was found misses being stable by 0.24 eV where it comes nearest: it has 2 O at 2.10 to 2.28 Å, 2 N at 2.13 Å and 2 Si at 2.34 Å, and one O atom has moved 0.9 Å away from it.", "The defect's own relaxation in DD-RSH-CAM gained 0.34 eV at +4, 0.18 eV at +3, 0.04 eV at +2, 0.02 eV at +1, 0.08 eV at 0, 0.12 eV at −1, 0.11 eV at −2, 0.12 eV at −3 and 0.57 eV at −4.", "The following capture's numbers are only for information, and aren't settled, since one of its two states isn't counted as stable. At a charge of −1 the defect can capture a hole from the valence-band top, which frees 5.21 eV. The atoms then move, by 10.9 amu^½ Å in mass-weighted distance, and give 1.68 eV to phonons, so the emission peaks at 3.53 eV. Of that relaxation, 0.28 eV is the correction for the cell's size, mostly for the ions' polarisation beyond it. The motion and its forces are only those within the cell. Any error in DD-RSH-CAM's gap passes into these energies. So this capture's relaxation probably includes a step from one well to another, which one pair of parabolas doesn't describe, and no phonon energy, Huang–Rhys factor, barrier or width is given. This capture is at the level (0/−1), 5.21 eV above the valence-band top and 2.92 eV below the conduction-band bottom. That isn't among the levels above, since the state at a charge of 0 misses being stable by 0.24 eV where it comes nearest. In that state, it has 2 O at 2.10 to 2.28 Å, 2 N at 2.13 Å and 2 Si at 2.34 Å, and one O atom has moved 0.9 Å away from it.", "Where Ru has a partly filled d or f shell, its levels are less sure, since its starting structures and spins come mostly from semilocal functionals, and a hybrid too can misplace such a shell.", "In the study in r²SCAN, the last electron at a charge of −3 is bound hardly more deeply, if at all, than one that traps itself in the perfect crystal, which gains perhaps 0.17 eV with its self-interaction avoided. So it may belong or pass to the host, and that charge may not be stable. In our tests on oxides of Zn, Cd or main-group metals, DD-RSH-CAM's gap was usually wider than the measured one, in nine of them by 0.7 eV on average. So this gap may be too wide, and levels may lie nearer one edge or both than is given."]}, "run_times": ["HSE06 single point, with a search for lower states, in our DFT code (80 atoms): 199 s on 8 vCPUs (AMD EPYC).", "HSE06 relaxation, with a search for lower states, in our DFT code, 3 runs (80 to 81 atoms): 94 to 1,306 s each on 8 vCPUs (AMD EPYC, AMD EPYC 9755, Intel Xeon).", "HSE06 band edges of the host in our DFT code (10 atoms): 11 s on 16 vCPUs (AMD EPYC).", "HSE06 relaxation of the host's own cell in our DFT code (10 atoms): 100 s on 8 vCPUs (Intel Xeon).", "HSE06 band edges of the host in our DFT code (10 atoms): 27 s on 8 vCPUs (Intel Xeon).", "HSE06 relaxation, with a search for lower states, in our DFT code, 12 runs (81 atoms): 15 to 30 s each on one H200.", "DD-RSH-CAM single point, with a search for lower states, in our DFT code (80 atoms): 254 s on 8 vCPUs (AMD EPYC).", "DD-RSH-CAM relaxation, with a search for lower states, in our DFT code, 3 runs (80 to 81 atoms): 207 to 2,638 s each on 8 vCPUs (AMD EPYC, AMD EPYC 9755).", "DD-RSH-CAM band edges of the host in our DFT code (10 atoms): 16 s on 16 vCPUs (AMD EPYC).", "DD-RSH-CAM relaxation of the host's own cell in our DFT code (10 atoms): 52 s on 8 vCPUs (AMD EPYC).", "DD-RSH-CAM band edges of the host in our DFT code (10 atoms): 79 s on 8 vCPUs (Intel Xeon).", "DD-RSH-CAM relaxation, with a search for lower states, in our DFT code, 12 runs (81 atoms): 32 to 76 s each on one H200.", "HSE06 single point, with a search for lower states, in our DFT code (81 atoms): 11 s on one H100.", "DD-RSH-CAM single point, with a search for lower states, in our DFT code (81 atoms): 15 s on one H100.", "HSE06 single point of a reference in our DFT code (2 atoms): 45 s on 8 vCPUs (AMD EPYC).", "r²SCAN single point, with a search for lower states, in our DFT code, 7 runs (80 to 81 atoms): 37 to 141 s each on 8 vCPUs (AMD EPYC, AMD EPYC 9755, Intel Xeon).", "r²SCAN single point of a reference in our DFT code (2 atoms): 10 s on 8 vCPUs (AMD EPYC).", "G₀W₀ of the host in our DFT code (10 atoms): 10 s on 16 vCPUs (AMD EPYC).", "G₀W₀ of a doped supercell in our DFT code, 2 runs (81 atoms): 43 to 45 s each on 16 vCPUs (AMD EPYC)."]}